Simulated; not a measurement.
{"formula": "Ni3CuC", "space_group": "Pm-3m", "property": "optical response and colour of a metal", "method": {"name": "r²SCAN", "program": "dft", "known_error": "In our tests on 21 metals, its reflectance near 633 nm missed the measured one by 4 percentage points in the median, but by 19 to 28 in copper, TiN and AuAl₂, and in an earlier test by 38 in VN."}, "notes": ["The spectrum is that of independent particles, without local fields or spin–orbit coupling. The free electrons' damping isn't calculated, but taken as 0.1 eV. The transitions between bands are smeared by 0.1 eV, and their lifetimes, which would smooth peaks and dips, are left out.", "A reflectance is a flat surface's at normal incidence, and the colour is that of its mirror reflection in daylight. They and ε are means over polarisations. The film is free-standing and has that mean ε, and the sunlight is AM1.5G. The sphere is far smaller than the wavelength, and a value for a range is a mean over photon energy. The dip is the lowest clear local minimum from 390 to 750 nm, and its place is only rough.", "r²SCAN puts the filled d bands of Cu too high, so any transitions from them begin too low, in a true metal by some tenths of an eV. These are the figures of the magnetic order that is given, and can change much with that order. The plasma energy and colour can be far off if the moments are false.", "The lowest plasmon is taken as the first energy at which ε₁ rises through zero with an ε₂ under 2, or under 5 if that zero is sharp. The strongest peak of energy loss can lie far higher. Over 8 eV ε₁ often grazes zero, so the plasmon can be many eV wide, and another zero could have counted. Its energy hasn't been tested against measurement."], "caution": "The crystal's structure or ground state is in some doubt; see the notes after the results.", "values": {"unscreened_plasma_energy_of_free_electrons_eV": 3.41, "lowest_plasmon_eV": 16.37, "interband_onset_eV": null, "reflectance_percent": {"450 nm": 43, "550 nm": 59, "633 nm": 53, "650 nm": 51}, "permittivity_at_633_nm": {"ε1": -1.0, "ε2": 18}, "dip_in_reflectance": {"wavelength_nm": 410, "reflectance_percent": 29}, "interband_ε2": {"0.5 eV": 60, "0.75 eV": 76, "1 eV": 51, "1.25 eV": 30, "1.5 eV": 19, "2 eV": 18, "3 eV": 6.3, "5 eV": 5.5}, "plasmonic_quality_−ε1/ε2_at_633_nm": 0.06, "colour_CIELAB": {"L*": 80, "a*": -10, "b*": 14, "C*": 17}, "sunlight_absorbed_by_an_opaque_piece_percent": 40, "daylight_through_a_10_nm_film_percent": 28, "absorption_of_a_small_sphere_in_water_um2_per_um3": {"400 to 700 nm": 24, "700 to 1350 nm": 5.8}, "mean_interband_ε2_from_800_to_2500_nm": 48}, "structure": {"cell": {"a": 3.71}, "sites": [["Ni", "3c", 0, 0.5, 0.5], ["Cu", "1a", 0, 0, 0], ["C", "1b", 0.5, 0.5, 0.5]], "relaxed_in": "r²SCAN", "starting_structure": "a calculated one from the Alexandria database"}, "ground_state": {"method": "r²SCAN", "program": "dft", "energy_above_hull_meV_per_atom": 120, "magnetic_order": "ferromagnetic"}, "notes_on_the_results": {"notes": ["The mean ε₁ first rises through zero at 0.42 eV, but with an ε₂ of 73 that is too damped to count as a plasmon. The lowest zero that is sharp, or has little loss, is the plasmon at 16.37 eV.", "Up to 8 eV, the mean ε₂ of the transitions between bands has local peaks of 77 at 0.8 eV, 9.1 at 3.8 eV and 7.8 at 5.6 eV. It is already over 1 at 0.3 eV, the lowest energy that is looked at, so no onset is given. A clear window, in which it stays under 1 just above the plasmon, is looked for only where the plasmon lies under 5 eV.", "Between 0.5 and 5 eV, a small sphere of it in water absorbs with its most prominent peak at 4.68 eV, where its cross-section for each volume is 65 μm² per μm³ and ε is −0.39 + 6.2i. The sphere's plasmon needs ε₁ near −3.5 and a small ε₂.", "The remaining notes are on the crystal's structure and ground state.", "DFT often gives a metal weak moments that the real one lacks, so this one's may not be real."]}, "run_times": {"this_property": ["r²SCAN single point with independent-particle optics (5 atoms, 13×13×13 k-mesh, 73 bands, k·p interpolation between the k-points, spin-polarised): 81 s on 4 vCPUs (Intel Xeon)."]}}